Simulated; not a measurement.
{"formula": "MgPd6Cu", "space_group": "P4/mmm", "property": "relaxed structure and formation energy", "method": {"name": "r²SCAN", "program": "dft", "known_error": "On alloys and other crystals with few anions or none in our tests, it missed measured formation enthalpies by 0.05 eV per atom and volumes by 1.5% on average. Its competing phases and elements may have used any of our builds. Put on one zero, their energies agreed within 0.13 meV per atom in nine of ten, but about one magnetic run in fifty ended in another state."}, "notes": ["A learned potential took the relaxation's first steps, and DFT finished it. No distortion of lower symmetry was looked for, except any that an order of spins or orbitals brings, so the crystal may be unstable against one.", "The hull is built from a list of measured and predicted phases of these elements, in the same method. Most of those were relaxed by a learned potential and then loosely by DFT, which in a few left the potential's cell as it was.", "In our tests the cohesive energies of 22 transition metals missed by 0.4 eV per atom on average, and a compound carries its elements' errors in proportion.", "The states at the Fermi level are averaged over about 0.1 eV.", "A label such as Pd1 counts that element's sites, in the structure's order.", "The formation energy is relative to hcp Mg, fcc Pd (ferromagnetic in r²SCAN, unlike the real metal; the moments lower that metal by about 10 meV per Pd atom) and fcc Cu.", "Our list of phases has no other structure of this formula, so none was compared."], "structure": {"cell": {"a": 3.885, "c": 7.765}, "sites": [["Mg", "1a", 0, 0, 0], ["Pd", "1c", 0.5, 0.5, 0], ["Pd", "1d", 0.5, 0.5, 0.5], ["Pd", "4i", 0, 0.5, 0.2563], ["Cu", "1b", 0, 0, 0.5]], "relaxed_in": "r²SCAN", "before_relaxation": {"source": "a calculated one from the Alexandria database", "space_group": "P4/mmm", "cell": {"a": 3.93, "c": 7.881}, "sites": [["Mg", "1a", 0, 0, 0], ["Pd", "1c", 0.5, 0.5, 0], ["Pd", "1d", 0.5, 0.5, 0.5], ["Pd", "4i", 0, 0.5, 0.2559], ["Cu", "1b", 0, 0, 0.5]]}}, "values": {"formation_energy_eV_per_atom": -0.26, "energy_above_hull_meV_per_atom": 22, "cohesive_energy_eV_per_atom": 4.04, "band_gap_eV": 0.0, "states_at_fermi_level_per_eV_per_atom": 1.05, "unenhanced_sommerfeld_coefficient_mJ_per_K2_per_mol_of_atoms": 2.48, "density_g_per_cm3": 10.29, "volume_Å3_per_atom": 14.65, "magnetic_order": "none", "dimensions_of_bonding": 3, "is_polar": false, "nearest_neighbours_Å": {"Pd–Cu": 2.71, "Pd–Pd": 2.71, "Mg–Pd": 2.75}, "neighbours": {"Mg": "12 Pd (4 at 2.75 and 8 at 2.78 Å) [cuboctahedron]", "Pd1": "4 Mg at 2.75 Å and 8 Pd at 2.78 Å [cuboctahedron]", "Pd2": "8 Pd at 2.71 Å and 4 Cu at 2.75 Å [cuboctahedron]", "Pd3": "8 Pd (2 at 2.71, 4 at 2.75 and 2 at 2.78 Å), 2 Cu at 2.71 Å and 2 Mg at 2.78 Å [cuboctahedron]", "Cu": "12 Pd (8 at 2.71 and 4 at 2.75 Å) [cuboctahedron]"}, "shortest_distances_of_other_pairs_Å": {"Mg–Cu": 3.88, "Mg–Mg": 3.88, "Cu–Cu": 3.88}, "lowest_mixture_of_other_formulas": [{"formula": "MgPd7", "space_group": "Fm-3m", "share_of_atoms": 0.4, "formation_energy_eV_per_atom": -0.263, "structure_is_by_analogy": true}, {"formula": "MgPd5", "space_group": "Cmmm", "share_of_atoms": 0.3, "formation_energy_eV_per_atom": -0.334, "structure_is_from": "Alexandria"}, {"formula": "MgPd6Cu5", "space_group": "Cmmm", "share_of_atoms": 0.3, "formation_energy_eV_per_atom": -0.258, "structure_is_from": "OQMD"}], "energy_above_that_mixture_meV_per_atom": 22}, "notes_on_the_results": {"notes": ["No lower state came from starting with parallel or opposed spins. The first, coarse run had moments, which died in the relaxation."]}, "run_times": {"relaxation_and_ground_state": ["The learned potential PET-MAD, first guess at the structure, which DFT may not use (8 atoms): 10 s on 4 vCPUs (Intel Xeon).", "r²SCAN single point, 11 runs (8 atoms): from 9 s (294 k-points, light settings) to 27 s (294 k-points, spin-polarised, light settings) on 4 vCPUs (AMD EPYC), summing to 3.0 min.", "r²SCAN relaxation, 3 runs (8 atoms): from 10 s to 15 s (both of those: 384 k-points, spin-polarised, 4 steps) on 16 vCPUs (AMD EPYC), summing to 36 s.", "r²SCAN single point with band energies (8 atoms, 384 k-points, bands at 175 k-points): 22 s on 4 vCPUs (AMD EPYC).", "Together these used 24 vCPU-minutes."]}}